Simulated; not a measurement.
{"material": "amorphous Ta₇₄Hf₂₀Ti₆ oxide", "family": "amorphous high-κ oxides", "design": {"base": "Ta", "second": "Ti", "second_percent": 6, "third": "Hf", "third_percent": 20, "fourth": null, "fourth_percent": 0, "nitrogen": 0}, "nominal_atomic_percent": {"Hf": 5.93, "O": 70.33, "Ta": 21.96, "Ti": 1.78}, "method": "One cell of this glass, which learned potentials quenched from the melt and DFT then relaxed. One cell's values scatter about the glass's. Springs kept the hot anions from pairing. So fast a quench leaves more disorder than a real glass has, and the composition may really crystallise or unmix. VASP then calculated the cells in r²SCAN+rVV10 at one k-point, without spin. A cell counts as relaxed if no force is over 0.15 eV/Å. A learned potential proposes how the ions follow a strain or a field, and directions in which it slides are pinned. That can leave one cell's modulus a fifth too high. The moduli are Voigt's averages, an upper bound. Neighbours are counted within 1.32 times the cation's usual distance to its three nearest anions, and their means are over the cations. The mean bond length averages each kind of bond's median. The formation energy is from the elements' crystals and molecules, whose runs had their own cutoff and k-meshes, with no correction. The electrons' responses are plain r²SCAN's. The spectrum is of independent electrons on a finer mesh, with the empty bands raised by HSE06's shift. Tauc's line is fitted where α is 30,000 to 200,000 per cm, and no gap is given where it ends well below the cells' lowest transitions. The index is at 633 nm, from ε∞ in a finite field, with that spectrum's dispersion.", "check_against_measurements": {"summary": "Against measurements on dense films and bulk glasses of oxides and oxynitrides, this method's mean error, and its root-mean-square error in a change, were: density 1% low and 5% (45 cases); Young's modulus 18% low and 21% (29 cases); index 1% high and 3% (34 cases); dielectric constant κ 3% low and 37% (76 cases); Tauc gap 13% low and 23% (31 cases, and 1 with no value). Over amorphous materials of all sorts, they were 1% high and 2% for 50 bond lengths, and 1% high and 13% for 53 coordination numbers. No formation energy or thermal conductivity was compared.", "properties": {"density": {"bar": "met", "least_change_taken_as_resolved": "12%"}, "Young's modulus": {"bar": "missed, with an error in a change of 21% (23% among films), against a bar of 11% and 64% for predicting no change", "least_change_taken_as_resolved": "26%"}, "refractive index": {"bar": "missed, with an error in a change of 4.1% among films, against a bar of 3.5% and 19% for predicting no change", "least_change_taken_as_resolved": "7%"}, "dielectric constant κ": {"bar": "missed, with an error in a change of 37% (45% among films), against a bar of 15% and 90% for predicting no change", "least_change_taken_as_resolved": "57%"}, "Tauc gap": {"bar": "missed, with an error in a change of 23%, against a bar of 9% and 39% for predicting no change", "least_change_taken_as_resolved": "26%"}, "mean bond length": {"bar": "missed, with an error in a change of 2.7% among films, against a bar of 2% and 22% for predicting no change", "least_change_taken_as_resolved": "4%"}, "mean coordination number": {"bar": "missed, with an error in a change of 13% (15% among films), against a bar of 10% and 69% for predicting no change", "least_change_taken_as_resolved": "17%"}}}, "atoms_in_the_cell": {"Hf": 6, "O": 71, "Ta": 22, "Ti": 2}, "density_g_per_cm3": 7.642, "youngs_modulus_gpa": 82.776, "mean_coordination": 5.767, "mean_bond_length_angstrom": 1.974, "formation_energy_ev_per_atom": -3.153, "bulk_modulus_gpa": 56.802, "shear_modulus_gpa": 32.923, "failures": [], "structure_from_the_learned_potential": {"cubic_cell_side_angstrom": 11.252, "positions_angstrom": {"Hf": [[10.138, 10.954, 0.309], [1.035, 6.459, 1.858], [10.052, 7.307, 10.781], [0.633, 2.335, 0.533], [2.986, 9.387, 3.215], [3.163, 3.878, 2.629]], "O": [[6.473, 10.7, 3.224], [8.718, 4.453, 6.458], [9.937, 0.655, 4.209], [6.341, 2.341, 4.087], [5.587, 6.86, 0.415], [3.914, 1.57, 6.163], [0.103, 5.261, 5.749], [8.252, 8.974, 7.639], [6.645, 4.974, 4.003], [3.971, 4.685, 4.425], [2.684, 8.768, 5.105], [3.715, 4.211, 9.426], [2.58, 2.392, 1.257], [0.601, 10.729, 8.373], [2.467, 1.864, 8.582], [1.1, 0.645, 5.849], [5.355, 9.267, 6.712], [9.676, 5.289, 11.192], [8.05, 0.14, 11.163], [10.45, 9.89, 6.257], [5.086, 3.942, 2.122], [9.524, 6.44, 4.291], [10.584, 3.041, 4.717], [7.15, 6.48, 6.705], [2.41, 3.737, 6.764], [7.4, 3.759, 0.805], [6.566, 10.933, 8.732], [9.328, 6.353, 8.823], [2.258, 9.546, 10.208], [10.308, 7.121, 1.795], [1.572, 5.966, 8.77], [7.981, 8.637, 4.793], [4.7, 8.325, 2.819], [6.603, 5.669, 9.298], [9.325, 10.538, 9.428], [8.313, 8.271, 10.587], [11.143, 3.483, 2.033], [8.205, 1.745, 2.351], [10.74, 9.157, 0.141], [8.769, 3.927, 3.319], [8.936, 10.263, 1.964], [6.346, 0.323, 5.959], [5.937, 8.606, 9.521], [2.771, 6.322, 6.021], [5.218, 1.856, 8.329], [5.212, 7.212, 5.3], [3.622, 0.698, 10.648], [6.381, 9.78, 0.585], [0.965, 3.701, 10.355], [3.363, 6.942, 10.29], [0.875, 6.738, 11.042], [5.207, 4.202, 6.86], [10.868, 0.975, 1.811], [2.474, 5.107, 1.025], [2.399, 8.387, 7.798], [3.944, 10.873, 4.593], [1.878, 8.088, 2.261], [4.586, 6.877, 7.902], [10.728, 9.096, 3.78], [5.867, 1.313, 1.32], [1.596, 10.987, 3.614], [0.778, 0.57, 10.751], [3.565, 10.76, 8.103], [2.055, 2.945, 4.266], [7.632, 7.65, 2.332], [8.294, 3.67, 9.059], [3.946, 1.657, 3.232], [1.708, 5.331, 3.421], [11.089, 8.15, 8.994], [9.897, 2.248, 11.032], [3.691, 10.587, 1.743]], "Ta": [[1.807, 7.907, 9.497], [9.989, 2.34, 3.064], [8.08, 5.329, 8.078], [5.439, 5.331, 5.352], [10.377, 9.687, 8.12], [5.232, 0.155, 7.537], [11.199, 10.724, 4.707], [8.809, 3.72, 10.856], [3.682, 7.976, 6.447], [9.3, 7.936, 3.297], [2.199, 5.059, 10.24], [2.582, 1.183, 4.837], [7.434, 9.856, 10.059], [2.223, 0.17, 9.403], [5.244, 6.92, 9.638], [4.051, 1.026, 1.196], [5.556, 0.629, 4.289], [6.034, 8.188, 1.578], [1.847, 4.86, 5.349], [3.822, 3.095, 7.855], [7.062, 8.355, 6.354], [6.858, 3.487, 2.671]], "Ti": [[9.719, 4.644, 5.003], [7.505, 0.073, 1.736]]}}, "structure_relaxed_by_dft": {"cubic_cell_side_angstrom": 11.094, "positions_angstrom": {"Hf": [[10.182, 10.672, 0.159], [0.861, 6.275, 1.865], [9.789, 6.924, 10.43], [0.63, 2.326, 0.448], [2.788, 9.226, 3.195], [3.078, 3.853, 2.644]], "O": [[6.414, 10.172, 3.038], [8.426, 4.288, 6.269], [9.887, 0.584, 4.177], [6.186, 2.373, 4.137], [5.435, 7.05, 0.496], [3.946, 1.638, 6.152], [0.039, 5.183, 5.836], [8.121, 8.866, 7.641], [6.542, 5.014, 3.897], [3.891, 4.717, 4.424], [2.4, 8.9, 5.147], [3.77, 4.274, 9.384], [2.551, 2.339, 1.216], [0.707, 10.36, 8.357], [2.568, 1.891, 8.548], [1.17, 0.586, 5.885], [5.3, 9.275, 6.648], [9.402, 5.006, 11.012], [8.049, 0.188, 11.042], [10.295, 9.682, 6.199], [4.975, 3.91, 2.073], [9.52, 6.326, 4.065], [10.45, 2.991, 4.671], [7.032, 6.419, 6.558], [2.542, 3.851, 6.765], [7.238, 3.358, 0.778], [6.558, 10.89, 8.504], [8.912, 5.994, 8.683], [2.607, 9.477, 10.129], [10.04, 7.099, 1.567], [1.535, 6.01, 8.637], [7.969, 8.555, 4.762], [4.468, 8.184, 2.938], [6.311, 5.559, 9.266], [9.275, 10.513, 9.272], [8.383, 8.299, 10.455], [11.004, 3.437, 1.973], [8.092, 1.543, 2.495], [11.093, 8.939, 10.758], [8.643, 3.836, 3.229], [8.993, 9.835, 1.827], [6.352, 0.302, 5.626], [5.911, 8.513, 9.37], [2.652, 6.466, 5.914], [5.337, 1.909, 8.185], [5.111, 7.287, 5.311], [3.824, 0.691, 10.436], [6.312, 9.762, 0.505], [0.93, 3.642, 10.09], [3.164, 6.942, 10.281], [0.722, 6.495, 10.877], [5.39, 4.299, 6.867], [10.68, 0.919, 1.695], [2.337, 5.013, 1.055], [2.202, 8.326, 7.84], [3.996, 10.748, 4.529], [1.747, 7.92, 2.174], [4.409, 6.951, 7.852], [10.709, 8.927, 3.699], [5.803, 1.18, 1.755], [1.61, 10.979, 3.539], [0.916, 0.515, 10.613], [3.561, 10.626, 7.788], [2.017, 2.95, 4.32], [7.416, 7.542, 2.395], [7.887, 3.363, 8.85], [3.849, 1.676, 3.211], [1.582, 5.276, 3.458], [10.753, 7.739, 8.653], [9.809, 2.075, 10.691], [3.576, 10.431, 1.72]], "Ta": [[1.56, 7.994, 9.619], [9.873, 2.254, 3.029], [7.614, 5.023, 7.895], [5.393, 5.407, 5.292], [10.199, 9.422, 8.026], [5.25, 0.25, 7.209], [0.06, 10.516, 4.712], [8.565, 3.425, 10.592], [3.489, 8.109, 6.512], [9.182, 7.892, 3.148], [2.129, 5.058, 10.059], [2.608, 1.211, 4.836], [7.347, 9.78, 9.821], [2.325, 0.094, 9.207], [5.049, 6.898, 9.617], [3.993, 1.009, 1.151], [5.542, 0.564, 3.903], [5.873, 8.319, 1.749], [1.809, 4.909, 5.386], [3.908, 3.112, 7.854], [6.944, 8.287, 6.253], [6.727, 3.413, 2.685]], "Ti": [[9.57, 4.593, 4.944], [7.574, 11.001, 1.695]]}}, "run_times": ["melt and quench on the learned potential PET-MAD-S 1.6 (with VASP's single points, to correct its pressure), 6 runs (98 to 101 atoms): 6,433 to 8,288 s each on 4 vCPUs (AMD EPYC).", "r²SCAN+rVV10 relaxation in VASP, 6 runs (98 to 101 atoms): 455 to 1,977 s each on 16 vCPUs (AMD EPYC, Intel Xeon).", "r²SCAN response to a field in VASP, 4 runs (98 to 101 atoms): 1,579 to 2,398 s each on 16 vCPUs (AMD EPYC, Intel Xeon).", "r²SCAN+rVV10 force constants in VASP, 4 runs (98 to 101 atoms): 584 to 995 s each on 16 vCPUs (AMD EPYC, Intel Xeon).", "r²SCAN+rVV10 elastic constants in VASP, 6 runs (98 to 101 atoms): 808 to 2,617 s each on 16 vCPUs (AMD EPYC, Intel Xeon).", "HSE06 levels in VASP, 4 runs (98 to 101 atoms): 253 to 405 s each on 16 vCPUs (AMD EPYC).", "r²SCAN optical spectrum in VASP, 4 runs (98 to 101 atoms): 510 to 1,078 s each on 16 vCPUs (AMD EPYC, Intel Xeon)."]}